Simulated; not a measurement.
{"formula": "Pb0.867Ge0.133Se", "space_group": "Fm-3m", "property": "random alloy", "of": {"alloy": "Pb1-xGexSe", "x": 0.133}, "method": {"name": "r²SCAN+rVV10 on a special quasirandom cell of 90 atoms, at 0 K and without the entropy of mixing; the gap is HSE06's without spin–orbit coupling, self-consistent on one k-point, plus what a dense mesh adds in the end members, and with degenerate band edges averaged", "program": "The DFT code, and icet 4.0 for the arrangement", "known_error": "In our tests on 56 compounds of Tl, Pb or Bi, HSE06 without spin–orbit coupling missed the measured gap by 0.5 eV on average, and was usually too wide."}, "notes": ["The distances are means over each shared site's 6 nearest atoms.", "The formation energy is relative to fcc Pb, diamond Ge and trigonal Se."], "caution": "Some of these results are doubtful; see the notes after them.", "structure": {"cell": {"a": 6.099}, "sites": [[{"Pb": 0.867, "Ge": 0.133}, "4a", 0, 0, 0], ["Se", "4b", 0.5, 0.5, 0.5]], "relaxed_in": "r²SCAN+rVV10", "starting_structure": "one between the relaxed PbSe and GeSe, both begun in the structure of PbSe, which is a measured one from the Crystallography Open Database"}, "values": {"band_gap_eV": 0.86, "band_gap_with_spin_orbit_eV": null, "gap_type": "direct", "valence_top_at": "L", "conduction_bottom_at": "L", "bowing_at_this_x_eV": null, "end_members_gaps_in_this_structure_eV": {"PbSe": 0.72}, "mixing_energy_meV_per_atom": 12.3, "interaction_parameter_eV_per_shared_site": 0.213, "formation_energy_eV_per_atom": -0.59, "density_g_per_cm3": 7.85, "volume_Å3_per_atom": 28.36, "volume_above_vegards_law_percent": 1.6, "mean_nearest_neighbour_distances_Å": {"Pb–Se": 3.07, "Ge–Se": 2.96}}, "ground_state": {"method": "r²SCAN+rVV10", "program": "dft", "energy_above_hull_meV_per_atom": 23}, "notes_on_the_results": {"notes": ["The gap with spin–orbit coupling has no value, since the coupling may have inverted r²SCAN+rVV10's bands, whose gap is 0.69 eV without it. Taken as it stands, the coupling's change of −0.42 eV would give 0.44 eV.", "The bowing has no value, since GeSe has no gap in this structure.", "By a learned potential, GeSe would distort in this structure and gain 25 meV per atom. Its energy and volume leave that out, while the alloy's cell was free to distort, so the mixing energy may be too low, and the departure from Vegard's law may be the distortion's.", "Among measured and predicted phases the hull is of PbSe (Fm-3m), Pb2Ge2Se5 (P2_1/c) and Ge, and lies 11 meV per atom below the end members in this structure, from which the mixing energy is taken.", "The structure is the supercell's average, in PbSe's symmetry, and the atoms lie up to 0.41 Å from its sites. A learned potential took the relaxation's first steps, and DFT finished it."]}, "run_times": {"this_property": ["r²SCAN+rVV10 single point, 4 runs (2 atoms): from 3 s (6×6×6 k-mesh, spin-polarised) to 8 s (360 k-points) on 4 vCPUs (AMD EPYC), summing to 17 s.", "r²SCAN+rVV10 relaxation (2 atoms, 7×7×7 k-mesh, 4 steps): 10 s on 4 vCPUs (AMD EPYC 7R43).", "r²SCAN+rVV10 single point with band energies, 2 runs (2 atoms, 7×7×7 k-mesh): 3 s (bands at 73 k-points) and 3 s (bands at 3 k-points) on 4 vCPUs (Intel Xeon 6975P-C).", "r²SCAN+rVV10+SOC single point with band energies (2 atoms, 6×6×6 k-mesh, bands at 6 k-points): 4 s on 4 vCPUs (AMD EPYC 9R45).", "r²SCAN+rVV10+SOC single point with density of states (2 atoms, 13×13×13 k-mesh): 9 s on 4 vCPUs (AMD EPYC).", "The learned potential PET-MAD, first guess at the structure, which DFT may not use (2 atoms): 14 s on 4 vCPUs (Intel Xeon).", "r²SCAN+rVV10 single point, 3 runs (2 atoms): from 4 s (1,024 k-points) to 7 s (360 k-points) on 4 vCPUs (AMD EPYC), summing to 17 s.", "r²SCAN+rVV10 relaxation, 2 runs (2 atoms, 4 steps): 10 s (2,000 k-points) and 11 s (17×17×17 k-mesh) on 4 vCPUs (AMD EPYC).", "r²SCAN+rVV10 relaxation (90 atoms, 2×2×2 k-mesh, 10 steps): 6.4 min on 16 vCPUs (AMD EPYC).", "r²SCAN+rVV10 single point with band energies, 7 runs (2 atoms): from 5 s (8×8×8 k-mesh, bands at 110 k-points) to 7 s (8×8×8 k-mesh, bands at 519 k-points) on 4 vCPUs (AMD EPYC), summing to 39 s.", "r²SCAN+rVV10 single point with band energies (90 atoms, 1 k-point, bands at 4 k-points): 39 s on 16 vCPUs (AMD EPYC).", "The learned potential PET-MAD, relaxations of the shaken end members, with the choice of their supercell (90 atoms): 2.1 min on 4 vCPUs (AMD EPYC).", "HSE06 single point with band energies, 3 runs (2 atoms, bands at 2 k-points): from 7 s (6×6×6 k-mesh) to 10 s (45 k-points) on 16 vCPUs (AMD EPYC), summing to 25 s.", "icet and the learned potential PET-MAD, search for a special quasirandom structure, and its relaxation to start DFT from (90 atoms): 67 s on 4 vCPUs (Intel Xeon).", "r²SCAN+rVV10+SOC single point with band energies (2 atoms, 45 k-points, bands at 2 k-points): 9 s on 4 vCPUs (AMD EPYC).", "r²SCAN+rVV10+SOC single point with band energies (90 atoms, 1 k-point, bands at 1 k-point): 2.6 min on 16 vCPUs (AMD EPYC).", "HSE06 single point with unfolded bands (90 atoms, 1 k-point, bands at 1 k-point): 36 min on 32 vCPUs (AMD EPYC).", "Together these used 22 vCPU-hours.", "Of these, the runs added for a random alloy's supercell (methods run: r²SCAN+rVV10, a learned potential, HSE06, r²SCAN+rVV10+SOC) used 22 vCPU-hours.", "A calculation may also rest on runs that weren't added for it.", "Its runs, timed or not, include those on its pure end members."]}}